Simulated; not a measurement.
{"series": "O at the asymmetric 52.2° boundary (3 -4 0)/(2 -11 10) (Σ75) of Ir (fcc)", "what_changes": "the coverage", "about": "These values are gathered from the members' own records, and the series may have further members that aren't given here. A pair of members is compared in the methods that have both. The methods disagree on it if two put it in opposite orders, each by more than any stated margin, and it's otherwise too close to tell if one is within that margin. Signs are counted likewise. A percentage is null where the mean size is within the margin. Agreement between methods doesn't show that they're right.", "quantities": [{"quantity": "the added specific resistance at 300 K, in fΩ m²", "methods_and_checks": ["Plane-wave DFT, of one flat boundary in a small repeat, which r²SCAN relaxed from learned potentials' proposals. Clean, it has about 0.59 fΩ m² in r²SCAN. A resistance is from the Landauer transmission, and leaves out the perfect crystals' ballistic one. We found no usable measurement of what a known amount of an impurity adds to a boundary's resistance. On elemental metals' clean boundaries this method missed its lab check, as in earlier studies, since real polycrystals resisted up to several times as much. These energies haven't been compared with measurements."], "members": [{"member": "1.8 per nm²", "note": "The host has changed its form, which the added resistance includes. With the guests taken out again, r²SCAN relaxes it to 0.86 eV a repeat above the clean form, where it has 0.614 fΩ m² against the clean form's 0.587.", "r²SCAN": 0.066, "PBEsol": 0.064, "LAK": 0.07, "PBEsol+SOC": 0.066}, {"member": "3.61 per nm²", "note": "The host has changed its form, which the added resistance includes. With the guests taken out again, r²SCAN relaxes it to 1.99 eV a repeat above the clean form, where it has 0.613 fΩ m² against the clean form's 0.587.", "r²SCAN": 0.098, "PBEsol": 0.083, "LAK": 0.113, "PBEsol+SOC": 0.089}, {"member": "5.41 per nm²", "note": "The host has changed its form, which the added resistance includes. With the guests taken out again, r²SCAN relaxes it to 3.95 eV a repeat above the clean form, where it has 0.662 fΩ m² against the clean form's 0.587. Fewer than two of the independent searches ended on a form that r²SCAN puts within 0.03 J/m² of this one, so a lower one may well exist.", "r²SCAN": 0.129, "PBEsol": 0.113, "LAK": 0.146, "PBEsol+SOC": 0.119}], "agreement": {"margin": 0.009, "all methods": {"on_each_member's_sign": {"agree": 3, "disagree": 0}, "on_each_pair's_order": {"agree": 3, "disagree": 0}}, "PBEsol against r²SCAN": {"on_each_member's_sign": {"agree": 3, "disagree": 0}, "on_each_pair's_order": {"agree": 3, "disagree": 0}, "mean_difference": -0.011, "mean_absolute_difference_as_percent_of_the_mean_size": 11.3, "mean_absolute_difference_in_changes_between_members_as_percent_of_their_mean_size": 22.2}, "LAK against r²SCAN": {"on_each_member's_sign": {"agree": 3, "disagree": 0}, "on_each_pair's_order": {"agree": 3, "disagree": 0}, "mean_difference": 0.012, "mean_absolute_difference_as_percent_of_the_mean_size": 12.3, "mean_absolute_difference_in_changes_between_members_as_percent_of_their_mean_size": 20.6}, "PBEsol+SOC against r²SCAN": {"on_each_member's_sign": {"agree": 3, "disagree": 0}, "on_each_pair's_order": {"agree": 3, "disagree": 0}, "mean_difference": -0.00633, "mean_absolute_difference_as_percent_of_the_mean_size": 6.5, "mean_absolute_difference_in_changes_between_members_as_percent_of_their_mean_size": 15.9}}}, {"quantity": "the segregation energy from the bulk, in eV for each guest, which favours the boundary if negative", "methods_and_checks": ["Plane-wave DFT, of one flat boundary in a small repeat, which r²SCAN relaxed from learned potentials' proposals. Clean, it has about 0.59 fΩ m² in r²SCAN. A resistance is from the Landauer transmission, and leaves out the perfect crystals' ballistic one. We found no usable measurement of what a known amount of an impurity adds to a boundary's resistance. On elemental metals' clean boundaries this method missed its lab check, as in earlier studies, since real polycrystals resisted up to several times as much. These energies haven't been compared with measurements."], "members": [{"member": "1.8 per nm²", "note": "The host has changed its form, which the added resistance includes. With the guests taken out again, r²SCAN relaxes it to 0.86 eV a repeat above the clean form, where it has 0.614 fΩ m² against the clean form's 0.587.", "r²SCAN": -2.11, "PBEsol": -2.23, "RPBE": -1.98}, {"member": "3.61 per nm²", "note": "The host has changed its form, which the added resistance includes. With the guests taken out again, r²SCAN relaxes it to 1.99 eV a repeat above the clean form, where it has 0.613 fΩ m² against the clean form's 0.587.", "r²SCAN": -2.32, "PBEsol": -2.5, "RPBE": -2.18}, {"member": "5.41 per nm²", "note": "The host has changed its form, which the added resistance includes. With the guests taken out again, r²SCAN relaxes it to 3.95 eV a repeat above the clean form, where it has 0.662 fΩ m² against the clean form's 0.587. Fewer than two of the independent searches ended on a form that r²SCAN puts within 0.03 J/m² of this one, so a lower one may well exist.", "r²SCAN": -2.38, "PBEsol": -2.59, "RPBE": -2.3}], "agreement": {"margin": 0.1, "all methods": {"on_each_member's_sign": {"agree": 3, "disagree": 0}, "on_each_pair's_order": {"agree": 2, "disagree": 0, "too_close_to_tell": 1}}, "PBEsol against r²SCAN": {"on_each_member's_sign": {"agree": 3, "disagree": 0}, "on_each_pair's_order": {"agree": 2, "disagree": 0, "too_close_to_tell": 1}, "mean_difference": -0.17, "mean_absolute_difference_as_percent_of_the_mean_size": 7.5, "mean_absolute_difference_in_changes_between_members_as_percent_of_their_mean_size": 33.3}, "RPBE against r²SCAN": {"on_each_member's_sign": {"agree": 3, "disagree": 0}, "on_each_pair's_order": {"agree": 2, "disagree": 0, "too_close_to_tell": 1}, "mean_difference": 0.117, "mean_absolute_difference_as_percent_of_the_mean_size": 5.1, "mean_absolute_difference_in_changes_between_members_as_percent_of_their_mean_size": 22.2}}}]}